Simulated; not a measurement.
{"formula": "CaIn2S4", "space_group": "P4_122", "property": "band gap", "method": {"name": "HSE06, without phonons or spin–orbit coupling, but for the values that name the coupling", "program": "dft", "known_error": "In our tests on 150 semiconductors to which it gave 1 to 4 eV, HSE06 missed the measured gap by 0.3 eV on average, and was up to about 1 eV too narrow in ionic ones."}, "structure": {"cell": {"a": 7.856, "c": 10.975}, "sites": [["Ca", "4a", 0, 0.2463, 0], ["In", "4b", 0.5, 0.2418, 0], ["In", "4c", 0.2587, 0.2587, 0.375], ["S", "8d", 0.0086, 0.2611, 0.7459], ["S", "8d", 0.2629, 0.4845, 0.9886]], "relaxed_in": "r²SCAN", "starting_structure": "a calculated one from the Alexandria database"}, "values": {"band_gap_eV": 1.92, "gap_type": "indirect, but nearly direct", "valence_top_at": "X", "conduction_bottom_at": "Γ", "least_direct_gap_eV": 1.93, "least_direct_gap_at": "Γ", "band_gap_with_spin_orbit_eV": 1.9}, "measured": ["Measured on CaIn2S4 (Fd-3m): band gap 1.98 eV.", "Measured on CaIn2S4 (Fd-3m): optical gap 2.03 eV (powder, direct, hydrothermal microspheres, UV-Vis DRS Tauc plot)."], "ground_state": {"method": "r²SCAN", "program": "dft", "energy_above_hull_meV_per_atom": 33, "band_gap_eV": 1.43, "magnetic_order": "none"}, "notes_on_the_results": {"notes": ["The gap with spin–orbit coupling is HSE06's, less the 0.02 eV that the coupling takes from the gap in r²SCAN on this structure."]}, "run_times": {"this_property": ["HSE06 single point (28 atoms, 32 k-points): 35 s on 32 vCPUs (AMD EPYC).", "r²SCAN+SOC single point with band energies (28 atoms, 3×3×3 k-mesh, with a search for the band edges over many further k-points): 2.7 min on 16 vCPUs (AMD EPYC).", "Together these used 62 vCPU-minutes.", "Of these, the runs added for a study of the band edges with spin–orbit coupling (methods run: r²SCAN+SOC) used 44 vCPU-minutes.", "A calculation may also rest on runs that weren't added for it."]}}